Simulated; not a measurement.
{"film": "amorphous HfO₂", "guest": "Fe", "method": "Plane-wave PAW DFT in our DFT code, at Γ, in fixed periodic cells with one added atom of the guest. Many starts were proposed by a learned potential, and r²SCAN found every structure here, with a cutoff of 330 eV, coarse grids and a held total spin. Energies are single points at those structures, with a free spin and the program's search for lower electronic states, in r²SCAN, r²SCAN+rVV10 and PBEsol at 570 eV, and in HSE06 and DD-PBE0 at 510 eV. (The cutoffs are smooth, and the program's warnings quote their upper ends, 10% higher.) Another method may prefer another site, spin or path than r²SCAN's. DD-PBE0 is PBE0 with 1/ε∞ of exact exchange, here 0.23. A full shell with a wide gap was tested for a magnetic state only in r²SCAN. There is no spin–orbit coupling, and no thermal or zero-point term. A cell's highest filled and lowest empty Kohn–Sham levels are given where they lie at the guest, shifted for its images, which can put them outside the gap.", "cells": "The film is modelled by 6 periodic cells, with no surface, which were chosen from 12 for a low energy and a wide gap. First the learned potential PET-MAD-S 1.6 quenched them from the melt at a median rate of about 70 K/ps, with springs to keep hot anions from pairing. r²SCAN, in an earlier build of our DFT code, then aged each by keeping whichever of over 100 local disturbances lowered it, and r²SCAN+rVV10 relaxed it to zero stress. This record uses 4 of them.", "check_against_measurements": "We found no measured energy of solution or charge level to check these against. Ten ions' bonds in silica, two silicate glasses and As₂Se₃ were a mean of 3.7% from those in X-ray absorption, and mostly too long, which missed our mark of 3%. The measured ions have compensating charges nearby, which these lack, and six are in a glass of another composition.", "known_errors": "Cells scatter by a median 0.14 eV, and in 10 trials another seed's first search moved the stablest energy by a mean of 0.15 eV (each about 6% of a typical one), and at worst by 0.65 eV. In cells four times as large, 9 energies at charge +1 moved by a mean of 0.02 eV (about 1%), 16 at +2 by 0.10 eV (2%), and 10 at higher charges by 0.25 eV (5%), and at worst by 0.53 eV. About a tenth of charged sites have a potential that is centred away from the guest, and can be further off. VASP's r²SCAN, at the same structures, differed from 21 energies of solution by a mean of 0.04 eV (1.5%). A search twice as hard found a site over 0.1 eV lower for 16 of 81 charges, and ended that much higher for 3. Real films have rarer and deeper sites, and other defects, than a few small cells do, and their density may differ.", "film_alone": {"atoms_in_a_cell": {"Hf": 36, "O": 72}, "density_g_per_cm3": 9.71, "r²SCAN_permittivity_at_Γ_as_a_median_of_three_cells": {"static": 19.0, "optical": 4.43}, "gap_at_Γ_eV": {"r²SCAN": 4.46, "r²SCAN+rVV10": 4.43, "PBEsol": 3.91, "HSE06": 5.57, "DD-PBE0": 6.14}}, "definitions": "An energy of solution is that of moving one atom from its own crystal (ferromagnetic bcc Fe, relaxed in each semilocal method on a dense mesh), or from the vacuum, to the lowest site found in a cell. Any electrons go to or from the middle of that method's gap. A real contact sets another Fermi level, and each eV higher adds the charge × 1 eV, so a negative energy needn't mean that the metal dissolves. A charge is the whole cell's, and needn't be the guest's oxidation state. Its images are corrected by Kumagai and Oba's scheme. Charges from −1 to +3 were tried. A learned potential relaxed over 100 starts in a cell, in its voids and its bonds, and at each charge r²SCAN relaxed the lowest few and some others. In cell 1 r²SCAN also started from low sites found there for Co, Ru and Ti. In cell 3 r²SCAN also started from low sites found there for Cr and Bi. In cell 4 r²SCAN also started from low sites found there for Mg, Nb and In. The guest replaces no atom, so a slow reaction with the film could end lower. A charge has values only if r²SCAN leaves no loose electron, hole or spin in the film in at least half of the cells, though the film's own bonds may take up or give a pair of electrons. A level under 0 or over the gap lies in a band. Two of the film's atoms count as bonded up to 0.33 Å over their covalent radii's sum, unless both are Si, Ge, B or P and they share two or more N, O or C neighbours. A bond is listed as broken or made only if their distance also changes by over 0.5 Å, and a metal's contacts with metals, Si or Ge aren't listed.", "stablest_charge_at_mid-gap": {"r²SCAN": "+2", "r²SCAN+rVV10": "+2", "PBEsol": "+2", "HSE06": "+2", "DD-PBE0": "+2"}, "its_mean_energy_of_solution_eV": {"from_its_crystal": {"r²SCAN+rVV10": 0.07, "PBEsol": 0.89}, "from_the_free_atom": {"r²SCAN": -4.38, "r²SCAN+rVV10": -4.81, "PBEsol": -4.77, "HSE06": -4.23, "DD-PBE0": -4.22}}, "references'_moments_μB": {"the_free_atom": 4.0, "an_atom_of_its_crystal": {"r²SCAN": 2.6, "r²SCAN+rVV10": 2.6, "PBEsol": 2.1}}, "mean_charge_levels_over_the_valence_edge_eV": {"r²SCAN": {"+3/+2": 1.74, "+2/+1": 2.99, "+1/0": 3.62, "0/−1": 3.86}, "r²SCAN+rVV10": {"+3/+2": 1.74, "+2/+1": 2.97, "+1/0": 3.62, "0/−1": 3.84}, "PBEsol": {"+3/+2": 1.46, "+2/+1": 2.47, "+1/0": 2.98, "0/−1": 3.4}, "HSE06": {"+3/+2": 2.25, "+2/+1": 4.0, "+1/0": 4.52, "0/−1": 4.8}, "DD-PBE0": {"+3/+2": 2.51, "+2/+1": 4.23, "+1/0": 4.78, "0/−1": 5.04}}, "methods_agree_on": {"the_stablest_charge": true, "the_sign_from_its_crystal": true, "the_sign_from_the_free_atom": true}, "by_charge": {"−1": {"mean_from_its_crystal_eV": {"r²SCAN": 4.01, "r²SCAN+rVV10": 3.85, "PBEsol": 3.87}, "mean_from_the_free_atom_eV": {"r²SCAN+rVV10": -1.03, "PBEsol": -1.79, "DD-PBE0": 0.62}, "r²SCAN_lowest_sites": {"cell 1": {"from_its_crystal_eV": 4.49, "charge_correction_in_that_eV": 0.07, "film's_bonds_changed": {"broken": {"Hf–O": 1}}, "neighbours_Å": "O 1.93, O 1.94, O 2.07, O 2.42, Hf 2.54", "guest's_Bader_charge_e": 0.18, "cell's_moment_μB": 1.0, "guest's_Hirshfeld_moment_μB": 1.68, "highest_filled_level": {"over_the_film's_valence_edge_eV": 3.22, "share_on_the_guest": 0.61}, "atoms_within_3.6_Å_of_the_guest_xyz": "O -1.91 -0.25 -0.07; O 1.28 1.33 0.59; O 0.35 -1.85 -0.86; O 0.39 -1.53 1.83; Hf -0.40 1.75 1.80; Hf -1.61 -1.26 1.63; Hf 1.19 1.89 -1.44; Hf -2.09 1.42 -1.13; O 2.62 -1.02 0.52; O 2.14 0.29 -2.16; O -1.92 0.56 2.51; O -1.44 2.88 0.35; Hf 2.19 -0.59 2.44; Hf 1.16 -1.45 -2.77; O -0.60 2.15 -2.54; O 0.89 0.91 3.15; Hf 1.84 -2.91 0.23; O -2.28 -2.77 0.22"}, "cell 2": {"charge_correction_in_that_eV": -0.01, "film's_bonds_changed": {"broken": {"Hf–O": 16}, "made": {"Hf–O": 16}}, "neighbours_Å": "O 2.04, O 2.07, O 2.14, O 2.14, O 2.50, Hf 2.72", "guest's_Bader_charge_e": 0.95, "cell's_moment_μB": 3.0, "guest's_Hirshfeld_moment_μB": 3.0, "lowest_empty_level": {"over_the_film's_valence_edge_eV": 4.22, "share_on_the_guest": 0.46}, "atoms_within_3.6_Å_of_the_guest_xyz": "O 0.23 -1.91 0.69; O -1.70 -0.69 -0.96; O 1.62 0.08 1.39; O 0.99 1.76 -0.71; O -1.68 -0.09 1.84; Hf 1.76 0.32 -2.05; O 0.04 2.33 1.50; Hf 2.31 -1.69 0.46; Hf -0.12 -1.29 2.67; O 1.85 -1.74 -1.60; Hf -2.96 0.39 0.39; O 0.03 -0.33 -3.04; Hf 2.16 2.04 0.99; O -2.36 2.33 0.12; Hf -0.58 3.28 -0.20; O -1.18 2.32 -2.16; Hf -1.81 0.47 -2.97; O 3.42 0.35 -0.92"}, "cell 3": {"from_its_crystal_eV": 3.99, "charge_correction_in_that_eV": 0.09, "film's_bonds_changed": {"broken": {"Hf–O": 2}, "made": {"Hf–O": 1}}, "neighbours_Å": "O 2.03, O 2.11, O 2.20, O 2.36, O 2.53, Hf 2.71", "guest's_Bader_charge_e": 0.26, "cell's_moment_μB": 1.0, "guest's_Hirshfeld_moment_μB": 2.09, "highest_filled_level": {"over_the_film's_valence_edge_eV": 3.74, "share_on_the_guest": 0.68}, "atoms_within_3.6_Å_of_the_guest_xyz": "O 0.98 1.37 -1.14; O -1.30 0.13 1.65; O -0.09 -2.18 0.27; O -0.31 -1.00 -2.11; O -2.21 0.99 -0.71; Hf 2.70 0.17 -0.23; Hf 0.61 2.69 0.46; Hf -1.93 -1.83 1.21; Hf 1.03 -2.41 -1.39; Hf 0.59 0.66 -3.03; O 2.25 -0.65 -2.19; Hf -2.30 -0.62 -2.26; O 2.52 -2.22 0.08; O 2.53 2.06 0.84; O -2.68 -2.07 -0.81; O 0.44 2.25 2.64; O -0.18 -2.25 2.70; Hf -3.10 1.40 1.09; Hf -0.63 0.67 3.45"}, "cell 4": {"from_its_crystal_eV": 3.95, "charge_correction_in_that_eV": 0.04, "film's_bonds_changed": {"broken": {"Hf–O": 1}, "made": {"Hf–O": 2}}, "neighbours_Å": "O 1.94, O 2.08, O 2.48, Hf 2.83, Hf 3.00", "guest's_Bader_charge_e": 0.2, "cell's_moment_μB": 3.0, "guest's_Hirshfeld_moment_μB": 2.95, "highest_filled_level": {"over_the_film's_valence_edge_eV": 2.8, "share_on_the_guest": 0.29}, "lowest_empty_level": {"over_the_film's_valence_edge_eV": 4.42, "share_on_the_guest": 0.45}, "atoms_within_3.6_Å_of_the_guest_xyz": "O 1.94 -0.06 -0.02; O -1.33 -1.04 1.21; O 0.64 2.39 0.09; O 0.96 -2.59 0.21; O -1.43 1.96 1.40; Hf -1.32 2.37 -0.80; Hf 1.97 0.78 -1.89; Hf -2.73 -0.84 -0.50; Hf -0.80 -0.23 -2.89; O 0.19 0.77 2.98; O 0.02 1.77 -2.54; O -2.43 0.82 -1.85; O 0.68 -1.95 -2.44; Hf -0.21 -2.67 1.90; Hf -1.90 0.37 2.67; Hf 2.74 -1.73 0.72; O 1.60 -1.61 2.47; O -1.87 -2.00 -1.94; Hf 0.62 2.55 2.17"}}}, "0": {"mean_from_its_crystal_eV": {"r²SCAN": 2.39, "r²SCAN+rVV10": 2.23, "PBEsol": 2.43}, "mean_from_the_free_atom_eV": {"r²SCAN": -2.24, "r²SCAN+rVV10": -2.65, "PBEsol": -3.23, "HSE06": -1.28, "DD-PBE0": -1.35}, "r²SCAN_lowest_sites": {"cell 1": {"from_its_crystal_eV": 3.0, "film's_bonds_changed": "none", "neighbours_Å": "O 1.87, O 1.95, O 1.97, O 2.27, O 2.45, Hf 2.56", "guest's_Bader_charge_e": 0.59, "cell's_moment_μB": 2.0, "guest's_Hirshfeld_moment_μB": 2.44, "highest_filled_level": {"over_the_film's_valence_edge_eV": 2.88, "share_on_the_guest": 0.66}, "atoms_within_3.6_Å_of_the_guest_xyz": "O -0.08 -1.74 -0.68; O 0.70 1.67 0.74; O -1.83 0.50 0.52; O 2.03 -0.75 0.67; O -0.09 -1.32 2.06; Hf 0.91 1.99 -1.33; Hf 0.76 -1.21 -2.56; Hf -0.94 1.92 2.01; Hf -2.07 -1.09 1.87; O 1.97 0.53 -2.25; Hf 1.41 -2.77 0.43; Hf 1.75 -0.40 2.66; Hf -2.55 1.72 -0.96; O -1.02 2.34 -2.30; O 2.48 -1.91 -1.48; Hf 3.41 -0.08 -0.82; O 0.43 1.10 3.31; O -2.73 -2.28 0.28"}, "cell 2": {"from_its_crystal_eV": 1.86, "film's_bonds_changed": {"broken": {"Hf–O": 15}, "made": {"Hf–O": 14}}, "neighbours_Å": "O 2.02, O 2.05, O 2.06, O 2.22, O 2.39, O 2.54", "guest's_Bader_charge_e": 1.09, "cell's_moment_μB": 4.0, "guest's_Hirshfeld_moment_μB": 3.3, "highest_filled_level": {"over_the_film's_valence_edge_eV": 2.56, "share_on_the_guest": 0.74}, "atoms_within_3.6_Å_of_the_guest_xyz": "O -1.53 1.30 0.26; O 0.47 0.11 1.99; O 2.00 0.43 -0.30; O -0.10 -0.97 -2.00; O -1.62 -1.60 0.71; O 0.29 1.91 -1.65; Hf -2.90 -0.25 -0.15; Hf -0.01 -2.08 2.09; Hf 1.86 -0.23 -2.41; Hf -1.05 -2.68 -1.19; Hf 2.58 0.29 1.91; O 2.15 -1.78 1.72; Hf 2.06 2.54 -0.65; O -2.57 0.75 -2.07; Hf -1.57 2.61 -1.74; O 2.23 2.25 1.60; Hf 2.01 -2.99 -0.02"}, "cell 3": {"from_its_crystal_eV": 2.26, "film's_bonds_changed": {"broken": {"Hf–O": 2}, "made": {"Hf–O": 1}}, "neighbours_Å": "O 1.95, O 2.02, O 2.23, O 2.35, O 2.46", "guest's_Bader_charge_e": 0.54, "cell's_moment_μB": 2.0, "guest's_Hirshfeld_moment_μB": 2.55, "highest_filled_level": {"over_the_film's_valence_edge_eV": 2.89, "share_on_the_guest": 0.69}, "lowest_empty_level": {"over_the_film's_valence_edge_eV": 4.37, "share_on_the_guest": 0.52}, "atoms_within_3.6_Å_of_the_guest_xyz": "O 0.98 1.27 -1.11; O -1.22 0.02 1.61; O -0.07 -2.21 0.29; O -0.27 -1.05 -2.08; O -2.18 0.90 -0.71; Hf 0.63 2.65 0.46; Hf 2.79 0.11 -0.24; Hf -1.93 -1.96 1.27; Hf 1.03 -2.50 -1.39; Hf 0.62 0.59 -3.05; O 2.26 -0.71 -2.18; Hf -2.28 -0.71 -2.28; O 2.53 1.95 0.86; O 2.53 -2.27 0.08; O 0.47 2.16 2.63; O -2.63 -2.13 -0.78; Hf -3.07 1.32 1.09; Hf -0.63 0.59 3.46; O -1.34 0.93 -3.20; O -0.17 -2.36 2.71"}, "cell 4": {"from_its_crystal_eV": 2.43, "film's_bonds_changed": {"broken": {"Hf–O": 2}, "made": {"Hf–O": 1}}, "neighbours_Å": "O 1.97, O 1.98, O 2.19, O 2.53, Hf 2.87", "guest's_Bader_charge_e": 0.54, "cell's_moment_μB": 2.0, "guest's_Hirshfeld_moment_μB": 2.44, "highest_filled_level": {"over_the_film's_valence_edge_eV": 2.91, "share_on_the_guest": 0.71}, "atoms_within_3.6_Å_of_the_guest_xyz": "O -1.20 -0.87 1.30; O 1.57 0.65 -1.02; O -0.90 -0.14 -1.99; O -1.81 1.67 -0.56; O 2.00 0.16 1.92; Hf 0.72 -1.49 2.27; Hf 2.80 -0.58 0.13; Hf -0.28 2.06 -1.98; O 0.73 2.94 -0.24; O -0.64 -2.83 -1.11; Hf -2.86 0.09 -1.54; O 1.82 -2.12 -1.74; Hf -1.82 -2.81 0.54; Hf 0.44 -1.20 -3.16; Hf -2.01 0.41 2.75; O 0.14 -3.31 1.29"}}}, "+1": {"mean_from_its_crystal_eV": {"r²SCAN": 1.0, "r²SCAN+rVV10": 0.83, "PBEsol": 1.4}, "mean_from_the_free_atom_eV": {"r²SCAN": -3.63, "r²SCAN+rVV10": -4.05, "PBEsol": -4.25, "HSE06": -3.02, "DD-PBE0": -3.06}, "r²SCAN_lowest_sites": {"cell 1": {"from_its_crystal_eV": 1.52, "charge_correction_in_that_eV": 0.11, "film's_bonds_changed": "none", "neighbours_Å": "O 2.07, O 2.17, O 2.23, O 2.29, O 2.34, O 2.58, Hf 2.69", "guest's_Bader_charge_e": 0.92, "cell's_moment_μB": 3.0, "guest's_Hirshfeld_moment_μB": 2.89, "highest_filled_level": {"over_the_film's_valence_edge_eV": 2.76, "share_on_the_guest": 0.82}, "lowest_empty_level": {"over_the_film's_valence_edge_eV": 4.13, "share_on_the_guest": 0.38}, "atoms_within_3.6_Å_of_the_guest_xyz": "O 1.06 -1.62 -0.73; O -1.94 0.38 -0.88; O -1.22 0.84 1.66; O 1.75 1.33 0.62; O -0.91 -2.15 0.24; O -0.25 2.54 -0.37; Hf 1.07 -2.00 1.43; Hf -1.02 1.66 -2.12; Hf 0.32 2.18 1.87; O 0.57 -0.51 2.93; O 0.98 1.64 -2.56; O 2.99 -1.26 0.66; Hf -3.22 0.14 0.86; Hf -2.48 -1.49 -1.94; Hf 1.77 2.84 -1.05"}, "cell 2": {"from_its_crystal_eV": 0.78, "charge_correction_in_that_eV": 0.13, "film's_bonds_changed": {"broken": {"Hf–O": 11}, "made": {"Hf–O": 14}}, "neighbours_Å": "O 2.03, O 2.07, O 2.08, O 2.15, O 2.24, Hf 3.52", "guest's_Bader_charge_e": 1.07, "cell's_moment_μB": 3.0, "guest's_Hirshfeld_moment_μB": 3.17, "highest_filled_level": {"over_the_film's_valence_edge_eV": 2.59, "share_on_the_guest": 0.77}, "lowest_empty_level": {"over_the_film's_valence_edge_eV": 3.74, "share_on_the_guest": 0.48}, "atoms_within_3.6_Å_of_the_guest_xyz": "O 1.96 0.46 -0.31; O 0.44 0.16 2.02; O -1.52 1.39 0.30; O -1.43 -1.52 0.52; O -0.18 -1.06 -1.97; O 0.27 2.02 -1.64; Hf -2.85 -0.17 -0.14; Hf -0.07 -2.01 2.13; Hf 1.81 -0.21 -2.38; Hf 2.55 0.35 1.91; O 2.11 -1.72 1.74; Hf 2.07 2.58 -0.69; O -2.57 0.84 -2.05; Hf -1.37 -2.85 -1.48; O 2.18 2.30 1.53; Hf 2.03 -2.88 -0.02"}, "cell 3": {"from_its_crystal_eV": 1.04, "charge_correction_in_that_eV": 0.11, "film's_bonds_changed": "none", "neighbours_Å": "O 1.89, O 1.99, O 2.27", "guest's_Bader_charge_e": 0.89, "cell's_moment_μB": 3.0, "guest's_Hirshfeld_moment_μB": 3.03, "highest_filled_level": {"over_the_film's_valence_edge_eV": 2.73, "share_on_the_guest": 0.73}, "lowest_empty_level": {"over_the_film's_valence_edge_eV": 4.28, "share_on_the_guest": 0.56}, "atoms_within_3.6_Å_of_the_guest_xyz": "O 0.46 1.22 -1.37; O 0.55 -1.44 1.26; O -2.09 -0.08 -0.87; O -1.93 -0.57 2.15; Hf -1.37 -1.61 -2.08; O 0.37 -0.94 -2.96; O 2.52 -1.80 -0.55; O -2.02 -2.50 -0.22; Hf 0.75 3.08 -0.71; O 0.22 -2.96 -1.35; O 2.37 2.30 0.37; Hf -0.32 -3.35 0.67; Hf -2.79 1.89 -0.78; Hf -3.23 -1.13 0.73"}, "cell 4": {"from_its_crystal_eV": 0.66, "film's_bonds_changed": {"broken": {"Hf–O": 19}, "made": {"Hf–O": 23}}, "neighbours_Å": "O 1.89, O 2.02, O 2.14, O 2.25", "guest's_Bader_charge_e": 0.98, "cell's_moment_μB": 3.0, "guest's_Hirshfeld_moment_μB": 3.02, "highest_filled_level": {"over_the_film's_valence_edge_eV": 3.04, "share_on_the_guest": 0.71}, "atoms_within_3.6_Å_of_the_guest_xyz": "O 0.88 -1.66 0.23; O -1.69 0.94 0.58; O -0.07 1.67 -1.34; O 1.02 1.63 1.18; O 2.04 0.22 -1.64; Hf -2.75 -0.22 -0.65; O -1.68 -2.02 1.19; Hf -0.80 2.78 0.47; O -1.85 0.26 -2.55; Hf 2.64 -1.62 -0.78; Hf 0.26 -2.71 1.80; Hf 2.16 0.42 2.46; Hf 1.76 2.20 -1.87; O 3.33 -0.53 0.99"}}}, "+2": {"mean_from_its_crystal_eV": {"r²SCAN+rVV10": 0.07, "PBEsol": 0.89}, "mean_from_the_free_atom_eV": {"r²SCAN": -4.38, "r²SCAN+rVV10": -4.81, "PBEsol": -4.77, "HSE06": -4.23, "DD-PBE0": -4.22}, "r²SCAN_lowest_sites": {"cell 1": {"from_its_crystal_eV": 1.0, "charge_correction_in_that_eV": 0.42, "film's_bonds_changed": "none", "neighbours_Å": "O 1.86, O 1.90, O 1.98, O 2.05", "guest's_Bader_charge_e": 1.35, "cell's_moment_μB": 4.0, "guest's_Hirshfeld_moment_μB": 3.44, "highest_filled_level": {"over_the_film's_valence_edge_eV": 1.46, "share_on_the_guest": 0.81}, "lowest_empty_level": {"over_the_film's_valence_edge_eV": 3.04, "share_on_the_guest": 0.73}, "atoms_within_3.6_Å_of_the_guest_xyz": "O -0.48 -1.46 1.06; O -0.49 1.83 -0.19; O 1.26 -0.87 -1.25; O 1.80 0.51 0.85; O -2.69 -0.18 0.43; O -1.29 -1.85 -1.85; Hf 1.08 2.45 1.29; Hf 0.10 -0.66 -2.94; Hf -2.10 -2.19 0.10; Hf 2.66 0.79 -1.24; O 0.98 1.24 -2.61; Hf -2.28 1.84 0.96; O -0.71 1.99 2.29; Hf 0.78 -1.86 2.54; O 2.21 -2.35 0.96; O 2.00 2.77 -0.55; O -0.18 -0.29 3.54; Hf -0.35 2.96 -2.01"}, "cell 2": {"charge_correction_in_that_eV": 0.44, "film's_bonds_changed": {"broken": {"Hf–O": 11}, "made": {"Hf–O": 14}}, "neighbours_Å": "O 1.94, O 1.96, O 1.98, O 2.16, O 2.48, O 2.49", "guest's_Bader_charge_e": 1.42, "cell's_moment_μB": 4.0, "guest's_Hirshfeld_moment_μB": 3.56, "highest_filled_level": {"over_the_film's_valence_edge_eV": 1.74, "share_on_the_guest": 0.74}, "lowest_empty_level": {"over_the_film's_valence_edge_eV": 3.01, "share_on_the_guest": 0.77}, "atoms_within_3.6_Å_of_the_guest_xyz": "O -1.55 1.15 0.21; O 1.90 0.14 -0.45; O 0.44 -0.07 1.93; O -1.24 -1.74 0.33; O 0.28 1.76 -1.72; O -0.10 -1.35 -2.09; Hf -2.83 -0.47 -0.24; Hf -0.10 -2.32 2.06; Hf 2.57 0.04 1.81; O 1.97 -1.99 1.47; Hf 1.85 -0.55 -2.54; Hf 2.13 2.28 -0.84; O 2.28 1.97 1.36; O -2.54 0.53 -2.13; Hf -1.58 2.44 -1.89"}, "cell 3": {"from_its_crystal_eV": 0.4, "charge_correction_in_that_eV": 0.39, "film's_bonds_changed": "none", "neighbours_Å": "O 1.90, O 1.93, O 1.97", "guest's_Bader_charge_e": 1.36, "cell's_moment_μB": 4.0, "guest's_Hirshfeld_moment_μB": 3.58, "highest_filled_level": {"over_the_film's_valence_edge_eV": 0.85, "share_on_the_guest": 0.84}, "lowest_empty_level": {"over_the_film's_valence_edge_eV": 2.99, "share_on_the_guest": 0.78}, "atoms_within_3.6_Å_of_the_guest_xyz": "O 0.61 1.23 -1.32; O 0.63 -1.40 1.18; O -1.80 0.02 -0.81; O -1.83 -0.51 2.06; Hf -1.32 -1.59 -2.17; O -1.94 -2.45 -0.30; O 0.42 -0.89 -2.99; O 2.58 -1.74 -0.61; O 0.27 -2.93 -1.42; Hf 0.84 3.14 -0.77; Hf -0.25 -3.35 0.60; O 2.45 2.36 0.34; Hf -3.18 -1.14 0.71; Hf -2.81 1.94 -0.88; Hf -0.14 -1.45 3.26"}, "cell 4": {"from_its_crystal_eV": -0.55, "charge_correction_in_that_eV": 0.17, "film's_bonds_changed": {"broken": {"Hf–O": 17}, "made": {"Hf–O": 23}}, "neighbours_Å": "O 1.90, O 1.96, O 2.08, O 2.19, O 2.27", "guest's_Bader_charge_e": 1.41, "cell's_moment_μB": 4.0, "guest's_Hirshfeld_moment_μB": 3.56, "highest_filled_level": {"over_the_film's_valence_edge_eV": 1.89, "share_on_the_guest": 0.82}, "lowest_empty_level": {"over_the_film's_valence_edge_eV": 3.48, "share_on_the_guest": 0.77}, "atoms_within_3.6_Å_of_the_guest_xyz": "O 0.74 -1.60 0.71; O -0.21 1.65 -1.03; O -1.74 0.77 0.85; O 1.80 0.14 -1.24; O 0.86 1.45 1.53; O -1.96 0.13 -2.14; Hf -0.99 2.69 0.83; Hf -2.98 -0.29 -0.29; Hf 2.50 -1.73 -0.38; Hf 1.63 2.18 -1.54; O -1.83 -2.12 1.58; O 1.59 -2.16 -2.24; Hf 2.04 0.33 2.84; O 3.20 -0.62 1.37; Hf 0.10 -2.81 2.18"}}}, "+3": {"mean_from_the_free_atom_eV": {"r²SCAN": -3.9, "r²SCAN+rVV10": -4.33, "PBEsol": -4.28, "HSE06": -3.69, "DD-PBE0": -3.66}, "r²SCAN_lowest_sites": {"cell 1": {"from_its_crystal_eV": 1.22, "charge_correction_in_that_eV": 0.64, "film's_bonds_changed": {"broken": {"Hf–O": 23}, "made": {"Hf–O": 20}}, "neighbours_Å": "O 1.89, O 1.91, O 1.97, O 1.99, O 2.02", "guest's_Bader_charge_e": 1.79, "cell's_moment_μB": 5.0, "guest's_Hirshfeld_moment_μB": 4.0, "highest_filled_level": {"over_the_film's_valence_edge_eV": 0.04, "share_on_the_guest": 0.3}, "lowest_empty_level": {"over_the_film's_valence_edge_eV": 1.98, "share_on_the_guest": 0.81}}, "cell 2": {"charge_correction_in_that_eV": 0.88, "film's_bonds_changed": {"broken": {"Hf–O": 11}, "made": {"Hf–O": 14}}, "neighbours_Å": "O 1.87, O 1.90, O 1.92, O 2.02, O 2.45, O 2.48", "guest's_Bader_charge_e": 1.79, "cell's_moment_μB": 5.0, "guest's_Hirshfeld_moment_μB": 4.02, "highest_filled_level": {"over_the_film's_valence_edge_eV": -0.49, "share_on_the_guest": 0.28}, "lowest_empty_level": {"over_the_film's_valence_edge_eV": 1.54, "share_on_the_guest": 0.78}, "atoms_within_3.6_Å_of_the_guest_xyz": "O -1.50 1.09 0.19; O 1.84 0.12 -0.43; O 0.44 -0.03 1.86; O -1.12 -1.66 0.27; O 0.29 1.73 -1.71; O -0.09 -1.32 -2.10; Hf -2.89 -0.48 -0.28; O 1.94 -1.98 1.42; Hf 2.59 0.02 1.79; Hf -0.07 -2.38 2.08; Hf 1.86 -0.56 -2.59; Hf 2.15 2.29 -0.86; O 2.32 1.96 1.32; O -2.52 0.52 -2.14; Hf -1.56 2.45 -1.93"}, "cell 3": {"from_its_crystal_eV": 1.24, "charge_correction_in_that_eV": 0.93, "film's_bonds_changed": {"broken": {"Hf–O": 1}}, "neighbours_Å": "O 1.85, O 1.93, O 1.99, O 1.99, O 2.18", "guest's_Bader_charge_e": 1.78, "cell's_moment_μB": 5.0, "guest's_Hirshfeld_moment_μB": 4.01, "lowest_empty_level": {"over_the_film's_valence_edge_eV": 1.63, "share_on_the_guest": 0.84}, "atoms_within_3.6_Å_of_the_guest_xyz": "O 0.72 -1.24 -1.17; O -0.82 0.97 -1.45; O 0.71 0.02 1.86; O 1.32 1.46 -0.28; O -1.92 -0.04 1.03; Hf 0.21 -0.05 -2.98; Hf -0.06 2.96 -1.14; Hf -1.01 -0.57 2.97; Hf 1.72 2.07 1.77; O -1.36 -2.29 1.92; O 3.12 -1.19 0.45; O -1.41 -2.98 -0.85; Hf -2.76 -1.98 0.32; O 2.36 -0.06 -2.64; O 0.25 3.46 0.85"}, "cell 4": {"charge_correction_in_that_eV": 0.51, "film's_bonds_changed": {"broken": {"Hf–O": 18}, "made": {"Hf–O": 23}}, "neighbours_Å": "O 1.88, O 1.96, O 1.97, O 1.98, O 1.99", "guest's_Bader_charge_e": 1.81, "cell's_moment_μB": 5.0, "guest's_Hirshfeld_moment_μB": 4.03, "highest_filled_level": {"over_the_film's_valence_edge_eV": 0.06, "share_on_the_guest": 0.32}, "lowest_empty_level": {"over_the_film's_valence_edge_eV": 1.82, "share_on_the_guest": 0.8}, "atoms_within_3.6_Å_of_the_guest_xyz": "O 0.48 -1.74 0.55; O 0.69 1.23 1.35; O -0.39 1.51 -1.19; O 1.55 0.01 -1.24; O -1.81 0.54 0.62; Hf -1.23 2.58 0.66; Hf 2.30 -1.91 -0.51; Hf 1.43 2.08 -1.71; O -2.16 -0.04 -2.27; Hf -3.20 -0.46 -0.45; O 2.97 -0.82 1.25; Hf 1.89 0.15 2.77; O -2.04 -2.28 1.44; O 1.39 -2.30 -2.37; Hf -0.12 -2.96 2.04"}}}}, "doubts": ["Some of these results are doubtful; see the notes after them."], "notes_on_the_results": {"doubts": ["At charge −1 in cell 1, in HSE06 and DD-PBE0, much of the spin lies in the film, away from the guest.", "At charge −1 in cell 2, in r²SCAN, r²SCAN+rVV10, PBEsol, HSE06 and DD-PBE0, an electron lies in the film, away from the guest.", "At charge −1 in cell 2, the film ends 0.45 eV lower in r²SCAN once the guest is taken out again, and that gain isn't counted.", "At charge −1 in cell 3, in r²SCAN, r²SCAN+rVV10, HSE06 and DD-PBE0, much of the spin lies in the film, away from the guest.", "At charge −1 in cell 3, the film ends 0.08 eV lower in r²SCAN once the guest is taken out again, and that gain isn't counted.", "At charge −1, the cells' sites rank quite differently in PBEsol, HSE06 and DD-PBE0 than in r²SCAN, so the mean there is probably too high, and its levels unsure.", "At charge 0 in cell 2, in r²SCAN, r²SCAN+rVV10, PBEsol, HSE06 and DD-PBE0, an electron lies in the film, away from the guest.", "At charge 0 in cell 2, the film ends 0.40 eV lower in r²SCAN once the guest is taken out again, and that gain isn't counted.", "At charge 0 in cell 3, in HSE06 and DD-PBE0, much of the spin lies in the film, away from the guest.", "At charge 0 in cell 3, the film ends 0.08 eV lower in r²SCAN once the guest is taken out again, and that gain isn't counted.", "At charge 0, the cells' sites rank quite differently in HSE06 and DD-PBE0 than in r²SCAN, so the mean there is probably too high, and its levels unsure.", "At charge +1 in cell 2, the film ends 0.40 eV lower in r²SCAN once the guest is taken out again, and that gain isn't counted.", "At charge +1 in cell 4, the film ends 0.17 eV lower in r²SCAN once the guest is taken out again, and that gain isn't counted.", "At charge +2 in cell 2, the film ends 0.40 eV lower in r²SCAN once the guest is taken out again, and that gain isn't counted.", "At charge +2 in cell 4, the film ends 0.17 eV lower in r²SCAN once the guest is taken out again, and that gain isn't counted.", "At charge +2, the cells' sites rank quite differently in PBEsol than in r²SCAN, so the mean there is probably too high, and its levels unsure.", "At charge +3 in cell 2, the film ends 0.40 eV lower in r²SCAN once the guest is taken out again, and that gain isn't counted.", "At charge +3 in cell 4, the film ends 0.17 eV lower in r²SCAN once the guest is taken out again, and that gain isn't counted."]}, "run_times": ["the guest's starting places, by geometry alone, 4 runs: 6 to 8 s each on 4 vCPUs (AMD EPYC, AMD EPYC 9755).", "relaxations with a learned potential, and not DFT, 40 runs (109 atoms): 6 to 20 s each on one shared H100.", "relaxations at each charge, in r²SCAN at the searches' cutoff, in our DFT code, 4 runs (109 atoms): 289 to 488 s each on one H100.", "relaxations at each charge, in r²SCAN at the searches' cutoff, in our DFT code, 16 runs (109 atoms): 999 to 4,388 s each on 4 vCPUs (AMD EPYC 9755).", "relaxations of the film with the guest taken out, in r²SCAN at the searches' cutoff, in our DFT code, 9 runs (108 atoms): 257 to 750 s each on 4 vCPUs (AMD EPYC 9755).", "single points in r²SCAN, with the search for lower states, in our DFT code, 8 runs (108 atoms): 108 to 573 s each on 8 vCPUs (AMD EPYC 9755, Intel Xeon 6975P-C, Intel Xeon Platinum 8488C).", "single points in r²SCAN, then r²SCAN+rVV10, then PBEsol, with the search for lower states, in our DFT code, 24 runs (108 to 109 atoms): 116 to 1,159 s each on 8 vCPUs (AMD EPYC, AMD EPYC 9755, Intel Xeon 6975P-C, Intel Xeon Platinum 8488C).", "single points in HSE06, then DD-PBE0, with the search for lower states, in our DFT code, 4 runs (108 atoms): 16 to 25 s each on one H200.", "single points in HSE06, then DD-PBE0, with the search for lower states, in our DFT code, 20 runs (109 atoms): 36 to 74 s each on one H100.", "the free atom in r²SCAN, in our DFT code (1 atoms): 56 s on 8 vCPUs (AMD EPYC).", "the free atom in r²SCAN+rVV10, in our DFT code (1 atoms): 90 s on 8 vCPUs (AMD EPYC).", "the free atom in PBEsol, in our DFT code (1 atoms): 75 s on 8 vCPUs (AMD EPYC).", "the free atom in HSE06, in our DFT code (1 atoms): 60 s on 8 vCPUs (AMD EPYC).", "the free atom in DD-PBE0, in our DFT code (1 atoms): 337 s on 8 vCPUs (Intel Xeon).", "the guest's own crystal, relaxed in r²SCAN, in our DFT code (1 atoms): 8 s on 8 vCPUs (AMD EPYC).", "the guest's own crystal, relaxed in r²SCAN+rVV10, in our DFT code (1 atoms): 10 s on 8 vCPUs (AMD EPYC).", "the guest's own crystal, relaxed in PBEsol, in our DFT code (1 atoms): 7 s on 8 vCPUs (AMD EPYC)."]}